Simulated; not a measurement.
{"formula": "Ni2Sb3", "space_group": "R-3c", "property": "plasma frequency and Fermi velocity", "method": {"name": "r²SCAN", "program": "The DFT code and BoltzTraP2 26.3.1", "known_error": "In our tests on 28 metals, its plasma frequencies missed the measured ones by 13% in the median and were mostly too high, most of all in the magnets Fe and FeSn, at 1.7 and 2.6 times the measured."}, "notes": ["BoltzTraP2 interpolated the bands from 781 irreducible k-points. The sums over the Fermi surface are at 300 K, without spin–orbit coupling. The plasma frequency is Drude's, unscreened. All electrons are taken to have one mean free path λ, which isn't calculated. Correlations that make electrons heavier are left out."], "structure": {"cell": {"a": 6.672, "c": 15.333}, "sites": [["Ni", "12c", 0, 0, 0.1625], ["Sb", "18e", 0.3347, 0, 0.25]], "relaxed_in": "r²SCAN", "starting_structure": "a calculated one from the Open Quantum Materials Database"}, "values": {"plasma_frequency_eV": 3.7, "rms_fermi_velocity_1e5_m_per_s": 4.58, "resistivity_times_mean_free_path_1e-16_ohm_m2": 17.5, "lowest_plasma_frequency_eV": 3.59, "highest_plasma_frequency_eV": 3.89, "resistivity_times_mean_free_path_along_best_axis_1e-16_ohm_m2": 16.7, "resistivity_times_mean_free_path_along_worst_axis_1e-16_ohm_m2": 18.0}, "ground_state": {"method": "r²SCAN", "program": "dft", "energy_above_hull_meV_per_atom": 39, "magnetic_order": "none"}, "notes_on_the_results": {"notes": ["The plasma frequency is 3.59 eV in the ab plane and 3.89 along c, with a root mean square of 3.70. On their own k-mesh, these sums have 0.49 states per eV and atom at the Fermi level.", "The resistivity times λ is 18.0 × 10⁻¹⁶ Ω m² in the ab plane and 16.7 along c, with a harmonic mean of 17.5."]}, "run_times": {"this_property": ["r²SCAN single point with band energies (10 atoms, 6×6×6 k-mesh, bands at 49 k-points): 19 s on 4 vCPUs (AMD EPYC).", "r²SCAN single point with band energies, 6 runs (10 atoms, 6×6×6 k-mesh): from 9 s (bands at 116 k-points) to 23 s (bands at 781 k-points) on 16 vCPUs (AMD EPYC), summing to 1.8 min.", "BoltzTraP2, band interpolation and Boltzmann transport, 4 runs (10 atoms, 4 bands): from 5 s (49 irreducible k-points) to 10 s (781 irreducible k-points) on 4 vCPUs (AMD EPYC), summing to 25 s.", "Together these used 31 vCPU-minutes."]}}